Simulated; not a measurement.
{"material": "amorphous B₅₂Si₄₈ oxide", "nominal_atomic_percent": {"B": 18.98, "O": 63.5, "Si": 17.52}, "how_its_cells_were_made": "The learned potential PET-MAD-S 1.6 cooled 6 melts of about 100 atoms (starting temperature 3700 to 4500 K) at 100 to 120 K/ps, with its pressure corrected to DFT's, to 45% of their starting temperature, and then to 300 K in a few ps. VASP, in r²SCAN+rVV10 without spin, then relaxed each glass's atoms and volume at 0 K. Springs kept the hot anions from pairing. So fast a quench leaves more disorder than a real glass has, and the composition may really crystallise or unmix.", "caution": "Some of these results are doubtful; see the notes after them.", "cell": "Number 3 of 6. One cell's values scatter about the glass's.", "atoms_in_the_cell": {"B": 18, "O": 61, "Si": 17}, "structure": {"method": "A learned potential's quench, last relaxed in r²SCAN+rVV10 by our DFT code.", "cubic_cell_side_angstrom": 11.106, "positions_angstrom": {"B": [[4.88, 0.59, 8.77], [4.15, 6.59, 2.92], [5.41, 3.64, 4.66], [6.52, 0.98, 0.16], [10.93, 10.45, 2.67], [2.08, 3.68, 1.4], [9.61, 1.87, 10.74], [4.85, 6.08, 5.33], [8.96, 7.45, 10.94], [9.98, 1.94, 6.32], [1.48, 5.91, 0.26], [1.23, 2.1, 5.98], [9.21, 1.82, 4.11], [6.68, 2.15, 9.08], [7.38, 4.58, 3.39], [4.39, 7.93, 6.7], [4.04, 1.85, 3.82], [1.16, 6.44, 9.06]], "O": [[9.89, 10.74, 1.83], [9.25, 2.01, 0.95], [4.59, 2.56, 4.83], [5.15, 1.17, 0.28], [4.46, 2.11, 2.56], [2.98, 9.01, 11.08], [9.33, 7.44, 7.66], [3.0, 3.01, 0.62], [2.42, 9.52, 4.37], [5.12, 4.77, 5.36], [2.21, 1.81, 6.87], [7.27, 0.3, 1.09], [0.45, 9.64, 10.61], [3.64, 7.6, 2.17], [5.43, 1.83, 8.6], [9.92, 0.62, 10.25], [1.34, 3.11, 5.07], [1.45, 5.53, 10.05], [0.49, 6.03, 7.97], [7.18, 1.58, 10.23], [8.47, 4.9, 4.11], [9.32, 9.31, 5.87], [5.12, 6.81, 6.45], [11.05, 4.89, 3.68], [10.35, 2.36, 3.56], [9.65, 3.01, 10.01], [9.8, 7.23, 4.19], [6.1, 8.06, 9.47], [1.0, 0.46, 8.87], [5.54, 3.67, 0.69], [8.34, 1.17, 3.3], [7.15, 5.2, 2.19], [3.57, 0.36, 8.57], [1.57, 7.75, 9.18], [1.52, 3.05, 2.47], [9.16, 4.99, 8.42], [5.86, 6.26, 0.2], [4.33, 6.78, 4.26], [4.98, 9.02, 7.28], [3.64, 10.24, 2.19], [5.47, 8.85, 0.83], [3.07, 7.94, 6.39], [1.96, 10.28, 6.84], [7.59, 9.42, 7.8], [8.94, 1.89, 5.45], [9.91, 2.6, 7.49], [10.06, 5.42, 6.05], [9.98, 6.99, 10.46], [5.71, 10.66, 9.12], [7.47, 3.02, 8.41], [3.07, 0.9, 4.05], [1.72, 4.99, 1.22], [0.07, 1.35, 5.99], [0.59, 8.27, 5.73], [7.87, 7.98, 0.32], [1.26, 7.23, 0.62], [10.67, 9.62, 3.7], [1.1, 10.94, 2.51], [4.53, 5.4, 2.34], [6.5, 3.62, 3.84], [10.1, 9.88, 8.39]], "Si": [[8.69, 0.73, 1.77], [10.05, 6.0, 7.55], [9.11, 9.02, 7.46], [3.92, 8.93, 1.3], [5.77, 5.12, 1.33], [10.92, 10.7, 9.53], [9.85, 5.64, 4.48], [6.28, 7.79, 11.03], [1.52, 8.44, 10.66], [0.5, 3.37, 3.69], [9.03, 3.4, 8.58], [2.18, 0.46, 7.78], [2.01, 9.02, 5.85], [10.36, 8.59, 4.86], [6.11, 9.27, 8.39], [4.48, 2.46, 1.01], [2.53, 10.69, 3.28]]}}, "density": {"method": "The volume that VASP's r²SCAN+rVV10 gave after the learned potential's quench.", "known_error": "It was 4% from the measured density (root mean square) in 45 oxide glasses and dense films.", "g_per_cm3": 2.0}, "thermal_conductivity": {"method": "Calculated by the harmonic theory of Allen and Feldman, in r²SCAN+rVV10 without spin, by our plane-wave PAW DFT code. That relaxed the cell's atoms again at its volume, to 0.003 eV/Å, and found its force constants by perturbation theory, at 500 eV and Γ. They were interpolated to 4×4×4 wavevectors, with the long-ranged forces of the Born charges. A mode's diffusivity sums its couplings to the others by the heat flux, and we gave that sum's delta function a Gaussian's standard deviation of 1.8 meV, which is four spacings of the lower half of the modes. The modes have Bose–Einstein statistics, and the structure is frozen at every temperature. Anharmonicity, the long free paths of sound waves, any electrons' heat and a film's interfaces are left out.", "known_error": "It usually reads low, and it failed its check on films. For about 55 bulk oxide glasses at room temperature, it gave a median 0.8 of the measured value, and 0.65 to 1.1 for eight in ten. About a quarter of those were measured as diffusivities, which we multiplied by our own heat capacities. For 19 oxide and nitride films the median was 0.8 too, but that range was 0.5 to 1.6, and it predicted the changes between one laboratory's films no better than assuming none. In–Zn and In–Ga–Zn oxides read 0.45 to 0.75, and no oxide of Hf or Zr could be checked. Other temperatures are nearly unchecked, and the cold values can be much lower still, as Si₃N₄'s was at 100 K.", "cautions": ["Some of these results are doubtful; see the notes after them."], "at_300_k_w_per_m_k": 0.693, "along_x_y_and_z_at_300_k_w_per_m_k": [0.742, 0.648, 0.69], "by_temperature_w_per_m_k": {"100 K": 0.35, "150 K": 0.476, "200 K": 0.568, "250 K": 0.638, "300 K": 0.693, "400 K": 0.774, "500 K": 0.83, "600 K": 0.87}, "notes_on_the_results": {"cautions": ["In this cell, some interpolated modes away from Γ are imaginary, and are left out."]}}, "dielectric_response": {"method": "Perturbation theory in r²SCAN+rVV10 by our DFT code, on a shifted 2×2×2 mesh, with the ions' part from the harmonic modes at Γ. One soft mode can dominate that part in a cell.", "known_error": "These weren't themselves checked against measurements. In 356 oxide cells both constants were a median 2% above those of a method in VASP, whose static constant erred by about 25% against measured oxides. That one was 1.6 to 1.8 times too high for five of nine films with much La or Zr, and only 0.4 to 0.6 of the four highest measured constants, those of Nb₂O₅, SrTa₂O₆, LaLuO₃ and a bismuth borate.", "electronic_dielectric_constant": 2.11, "static_dielectric_constant": 3.55, "mean_born_charges_e": {"B": 2.18, "O": -1.55, "Si": 3.27}}, "notes_on_the_results": {"caution": ["In this cell, as last relaxed in r²SCAN+rVV10 by our DFT code, boron has only two neighbours within 2 Å at 1 of 18 sites. The learned potential's fast quench often leaves such atoms, which a real glass needn't have. In r²SCAN+rVV10, cells with them typically have a harmonic mode at 1,800 to 2,100 cm⁻¹, which cells without them lack."]}, "run_times": ["r²SCAN+rVV10 relaxation, perturbation theory with a field and Allen–Feldman sums in our DFT code (96 atoms): 415 s on 16 vCPUs (AMD EPYC)."]}